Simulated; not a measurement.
{"formula": "Ca3Ga3Sn2O12", "space_group": "Ia-3d", "property": "magnetic moments under pressure", "method": {"name": "r²SCAN, from cells of slightly less and more volume with the shape and atoms relaxed, at 0 K", "program": "dft", "known_error": "In our tests of r²SCAN on three strongly magnetic metals, the net moment's fall with pressure was within 12% of the measured one in two of them, but three times too small in YFe₂, and in 29 crystals whose d ln m/d ln V was 1 or more, another meta-GGA found no magnetic order in half, and typically differed by a factor of two in the rest."}, "notes": ["The values leave out spin–orbit coupling.", "The remaining notes are on the crystal's structure and ground state.", "Without a U, r²SCAN can turn an insulating oxide or halide with moments into a metal.", "r²SCAN can give a metal moments that are too large, or that the real one lacks, and can choose the wrong order."], "caution": "The crystal's structure or ground state is in some doubt; see the notes after the results.", "structure": {"cell": {"a": 12.595}, "sites": [["Ca", "24c", 0.125, 0, 0.25], ["Ga", "24d", 0.375, 0, 0.25], ["Sn", "16a", 0, 0, 0], ["O", "96h", 0.0306, 0.0534, 0.6514]], "relaxed_in": "r²SCAN", "starting_structure": "a calculated one from the Materials Project"}, "values": {"log_moment_slope_with_log_volume": 0.09, "hydrostatic_bulk_modulus_GPa": 129}, "ground_state": {"method": "r²SCAN", "program": "dft", "energy_above_hull_meV_per_atom": 16, "magnetic_order": "ferromagnetic", "kind_of_order_is_decided_in_this_method": false}, "notes_on_the_results": {"notes": ["With 2% less and more volume (steps of 0.02 in ln V), and the shape and atoms relaxed, in the same magnetic order, the pressure changes by +2.70 and −2.46 GPa, which is a bulk modulus of 129 GPa.", "The integral of the spin density's size, which is 0.06 μB per atom, changes by −0.19% when squeezed and by +0.18% when stretched, so d ln m/d ln V is 0.09. The net moment doesn't change.", "The remaining notes are on the crystal's structure and ground state.", "The magnetic order is undecided, since the lowest states are too close to rank with confidence.", "The ground state's Fermi level lies about 0.1 eV below a gap of about 3.7 eV, with 4 holes between them for every 80 atoms. A functional without exact exchange, or a high symmetry, can spread out a carrier that the real crystal traps."]}, "run_times": {"this_property": ["r²SCAN relaxation in a fixed cell, 3 runs (80 atoms, 5×5×5 k-mesh, spin-polarised): from 58 s (1 step) to 3.2 min (4 steps) on 16 vCPUs (Intel Xeon), summing to 6.8 min."]}}